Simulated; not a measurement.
{"formula": "Rb2Co(H2P2O7)2·2H2O", "space_group": "P-1", "property": "Bader charges", "method": {"name": "r²SCAN+U (U = 2.3 eV on Co), with Bader's analysis of the density", "program": "our DFT code", "known_error": "In our tests on over 100 crystals, our DFT code's and VASP's mean charges of an element differed by 0.01 e in the median, and by about 0.3 e at most, in perchlorates, where our DFT code's match a calculation with all the electrons."}, "notes": ["Sites are numbered by element in the order of the structure's list, and are given only where an element's atoms differ by 0.05 e or more.", "A Bader charge is not an oxidation state: in a salt it's usually smaller, and in an alloy it also counts how the atoms share the space.", "Our own script averages the atoms' charges, and gives any maximum of the density on a bond between two like atoms of a non-metal or metalloid to those atoms.", "The remaining notes are on the crystal's structure and ground state.", "In our tests on oxides, the gap in r²SCAN with a U missed measured ones by 0.5 eV on average, and was about as often too wide as too narrow.", "r²SCAN+U can choose the wrong magnetic order, or give one to a crystal that really has none."], "caution": "The crystal's structure or ground state is in some doubt; see the notes after the results.", "values": {"mean_charges_e": {"Rb": 0.91, "Co": 1.51, "H": 0.66, "P": 3.87, "O": -1.5}, "charges_of_unlike_sites_e": {"O1": -1.27, "O2": -1.61, "O3": -1.55, "O4": -1.53, "O5": -1.54, "O6": -1.49, "O7": -1.55, "O8": -1.49}, "mean_basin_volumes_Å3": {"Rb": 27.0, "Co": 9.2, "H": 1.5, "P": 2.9, "O": 17.2}}, "structure": {"cell": {"a": 6.935, "b": 7.41, "c": 7.742, "alpha": 81.1, "beta": 70.73, "gamma": 85.08}, "sites": [["Rb", "2i", 0.4013, 0.7753, 0.2074], ["Co", "1a", 0, 0, 0], ["H", "2i", 0.1217, 0.1856, 0.6477], ["H", "2i", 0.1156, 0.3202, 0.7901], ["H", "2i", 0.2363, 0.4622, 0.041], ["H", "2i", 0.4251, 0.2351, 0.4181], ["P", "2i", 0.1561, 0.2321, 0.2587], ["P", "2i", 0.2602, 0.6932, 0.745], ["O", "2i", 0.0562, 0.2104, 0.7753], ["O", "2i", 0.0856, 0.7339, 0.6463], ["O", "2i", 0.1918, 0.113, 0.1098], ["O", "2i", 0.2356, 0.158, 0.4151], ["O", "2i", 0.2357, 0.4996, 0.8431], ["O", "2i", 0.2465, 0.4247, 0.1709], ["O", "2i", 0.2519, 0.8376, 0.8637], ["O", "2i", 0.4526, 0.707, 0.5687]], "relaxed_in": "r²SCAN+U (U = 2.3 eV on Co)", "starting_structure": "a calculated one from the Materials Project"}, "ground_state": {"method": "r²SCAN+U", "program": "our DFT code", "energy_above_hull_meV_per_atom": 0, "magnetic_order": "ferromagnetic", "kind_of_order_is_decided_in_this_method": false}, "notes_on_the_results": {"notes": ["The basins leave out 2% of the cell, where the density is under 0.001 electrons per bohr³.", "The remaining notes are on the crystal's structure and ground state.", "The magnetic order is undecided, since the lowest states are too close to rank with confidence."]}, "run_times": {"this_property": ["Our DFT code, r²SCAN+U single point with Bader charges (31 atoms, 120 k-points, spin-polarised): 57 s on 16 vCPUs (AMD EPYC)."]}}